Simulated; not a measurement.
{"formula": "As8Te9", "space_group": "R-3m", "property": "Seebeck coefficient against doping and temperature", "of": {"carriers": "electrons"}, "method": {"name": "Boltzmann equation at a constant relaxation time, on HSE06's bands with spin–orbit coupling, as our own script fitted them to its levels and r²SCAN's", "program": "The DFT code and BoltzTraP2 26.3.1", "known_error": "In our tests on five undoped semimetals at 300 K, it had the wrong sign in two, and missed the measured coefficients by 8 to 79 μV/K, while it gave another, Fe₂VAl, a false gap of about 1 eV. In later tests with the DFT code on ScAs and WSi₂, whose bands overlap by over 1 eV, it had the right signs, and missed their small coefficients by up to 7 μV/K. In our tests on 16 doped crystals with gaps under 1 eV in r²SCAN, it missed 66 measured coefficients by 20 μV/K in the median, and nine in ten by under 70. Our checks add no k-points between the lines that a note describes, so a value can occasionally be off by several times what they show, above all where many bands cross near an edge, as in a supercell."}, "notes": ["Each mass is that of one parabolic band with as many electrons and the same conductivity or Seebeck coefficient. Those are of the electrons alone, and count the undoped crystal's own among them.", "The values without an axis are for grains of all orientations side by side.", "While one sign of carrier conducts, the coefficient depends on how the relaxation time changes with energy, and not on its length. The second set of values has scattering in proportion to the density of states, which in doped crystals missed measurements by more, nearly always falling short, and sometimes had the wrong sign. Among undoped semimetals it had the measured sign in CoSi, NbP, NbAs, TaAs and ScAs, but on r²SCAN's bands not in Fe₂VAl.", "The highest power factor is sought among the dopings of 10¹⁷ to 10²¹ per cm³ that give the coefficient the carriers' own sign, and leave the Fermi level within 0.5 eV of the overlap.", "Doping only moves the Fermi level in the static crystal's bands, which is crude at 10²¹ per cm³. Phonon drag and polarons are left out, and whether the crystal can be so doped or so heated isn't calculated."], "caution": "Some of these results are doubtful; see the notes after them.", "values": {"net_doping_per_cm3": [1e+18, 1e+19, 1e+20, 1e+21], "seebeck_coefficient_microvolt_per_K": {"300 K": [-72, -78, -45, null], "600 K": [-50, -61, -97, null], "900 K": [-46, -54, -108, null]}, "seebeck_coefficient_with_scattering_by_density_of_states_microvolt_per_K": {"300 K": [-26, -21, 8, null], "600 K": [-16, -17, -22, null], "900 K": [-9, -10, -20, null]}, "seebeck_coefficient_by_axis_microvolt_per_K": {"a": {"300 K": [-69, -79, -49, -26], "600 K": [-50, -62, -99, -61], "900 K": [-46, -54, -108, -88]}, "c": {"300 K": [-85, -76, -16, null], "600 K": [-46, null, null, null], "900 K": [null, null, null, null]}}, "conductivity_over_relaxation_time_1e18_per_ohm_m_s": {"300 K": [3.7, 4.3, 9.0, 52], "600 K": [5.4, 5.6, 8.9, null], "900 K": [7.9, 8.0, 10, null]}, "conductivity_over_relaxation_time_by_axis_1e18_per_ohm_m_s": {"a": {"300 K": [4.9, 5.6, 12, 69], "600 K": [7.2, 7.5, 12, 63], "900 K": [11, 11, 14, 56]}, "c": {"300 K": [1.5, 1.8, 2.9, null], "600 K": [1.8, 1.8, 2.7, null], "900 K": [null, null, null, null]}}, "undoped_seebeck_coefficient_microvolt_per_K": {"300 K": -70, "600 K": -48, "900 K": -45}, "undoped_seebeck_coefficient_with_scattering_by_density_of_states_microvolt_per_K": {"300 K": -26, "600 K": -15, "900 K": -9}, "undoped_seebeck_coefficient_by_axis_microvolt_per_K": {"a": {"300 K": -68, "600 K": -49, "900 K": -45}, "c": {"300 K": -86, "600 K": -45, "900 K": null}}, "undoped_conductivity_over_relaxation_time_1e18_per_ohm_m_s": {"300 K": 3.7, "600 K": 5.4, "900 K": 7.9}, "undoped_conductivity_over_relaxation_time_by_axis_1e18_per_ohm_m_s": {"a": {"300 K": 4.8, "600 K": 7.2, "900 K": 11}, "c": {"300 K": 1.5, "600 K": 1.8, "900 K": null}}, "undoped_carriers_of_each_sign_per_cm3": {"300 K": 1.3e+19, "600 K": 3.2e+19, "900 K": 6.1e+19}, "fermi_level_above_the_conduction_band_bottom_eV": {"300 K": [0.05, 0.06, 0.14, 0.43], "600 K": [0.04, 0.05, 0.12, 0.4], "900 K": [0.03, 0.03, 0.1, 0.37]}, "conductivity_mass_in_electron_masses": {"300 K": [0.13, 0.15, 0.32, 0.55], "600 K": [0.26, 0.27, 0.36, null], "900 K": [0.38, 0.38, 0.43, null]}, "seebeck_mass_in_electron_masses": {"300 K": [0.32, 0.34, 0.35, null], "600 K": [0.43, 0.44, 0.52, null], "900 K": [0.59, 0.6, 0.67, null]}, "highest_power_factor_over_relaxation_time_1e10_W_per_m_K2_s": {"300 K": null, "600 K": null, "900 K": null}, "doping_at_that_power_factor_per_cm3": {"300 K": null, "600 K": null, "900 K": null}, "seebeck_coefficient_at_that_power_factor_microvolt_per_K": {"300 K": null, "600 K": null, "900 K": null}, "overlap_of_these_bands_eV": 0.05}, "structure": {"cell": {"a": 4.025, "c": 98.852}, "sites": [["As", "6c", 0, 0, 0.1202], ["As", "6c", 0, 0, 0.1729], ["As", "6c", 0, 0, 0.3521], ["As", "6c", 0, 0, 0.4159], ["Te", "3a", 0, 0, 0], ["Te", "6c", 0, 0, 0.0664], ["Te", "6c", 0, 0, 0.232], ["Te", "6c", 0, 0, 0.2984], ["Te", "6c", 0, 0, 0.4697]], "relaxed_in": "r²SCAN+rVV10", "starting_structure": "a guess, made by putting other elements into another crystal's structure, and relaxing or resizing it with learned potentials"}, "ground_state": {"method": "r²SCAN+rVV10", "program": "dft", "energy_above_hull_meV_per_atom": 31, "magnetic_order": "none"}, "notes_on_the_results": {"notes": ["The bands are r²SCAN's, corrected by a fit to HSE06's own levels at 46 k-points. Near the edges the fit misses a point that is left out of it by about 14 meV, on average.", "The bands have an overlap of 0.05 eV, against next to no gap or overlap in r²SCAN with spin–orbit coupling. A narrow gap or an overlap can change much with the method, and these results with it. HSE06 was made self-consistent on a thin k-mesh, which can widen a narrow gap by about 0.05 eV.", "The sums count the calculated bands' states within 1.2 eV of the band edges, with BoltzTraP2's limit on the Fermi function's argument (fd._FD_XMAX) set to 60. For the second set, our script finds the mean squared velocity at each energy in bins of 0.005 meV, on up to eight randomly shifted k-meshes.", "BoltzTraP2 interpolated the bands from 1,131 k-points that symmetry leaves distinct, and misses further points near the edges by about 3 meV. The crystal's lattice planes lie up to 33.0 Å apart, so each k-point near a band edge was put on a line of 16 across the zone, at right angles to those planes. As a check, the sums were repeated with lines of half as many, and with a Fourier series that is smoother from one line to the next, and on a coarser mesh of the interpolated bands, each time with other random shifts. That changes the given tables of Seebeck coefficients and conductivities by 5% or less, with a coefficient's size taken as at least 86 μV/K and at most 500. Any that it changes by over 5%, or doesn't give, is null, as is an axis's coefficient wherever its conductivity is. So is any mass or power factor that rests on one, or itself changes by over 10%, or whose best doping isn't settled.", "If the real crystal has a gap, even HSE06 may leave it too narrow or closed, since the structure was relaxed without one, which can move the bonds that set it.", "The undoped crystal's own electrons and holes change the coefficient by 10 μV/K or more up to 10¹⁹ per cm³ at 300 K, up to 10²⁰ at 600 K and up to 10²⁰ at 900 K, and the second set's often at heavier doping and lower temperature too. Those values hang on the overlap, and on giving electrons and holes the same relaxation time.", "The undoped values hang on the overlap, and the coefficient above all on the assumption that electrons and holes have the same relaxation time.", "The remaining notes are on the crystal's structure and ground state.", "Learned potentials relaxed some other structures of this formula and put them higher, and DFT didn't calculate them, so one may still be lower."]}, "run_times": {"this_property": ["r²SCAN single point (17 atoms, 49 k-points): 14 s on 4 vCPUs (AMD EPYC).", "r²SCAN single point (17 atoms, 256 k-points): 14 s on 16 vCPUs (AMD EPYC).", "r²SCAN single point with band energies, 3 runs (17 atoms, 100 k-points): from 8 s (bands at 11 k-points) to 18 s (bands at 60 k-points) on 16 vCPUs (AMD EPYC), summing to 37 s.", "r²SCAN+SOC single point with band energies, 11 runs (17 atoms, 100 k-points): from 28 s (bands at 4 k-points) to 86 s (bands at 53 k-points) on 16 vCPUs (AMD EPYC), summing to 11 min.", "Gaussian-process model of a hybrid's correction to the bands, 4 runs: 2 to 3 s each on 4 vCPUs (AMD EPYC), summing to 9 s.", "HSE06+SOC single point with band energies, 7 runs (17 atoms, 16 k-points, bands at 6 k-points, light settings): 3.0 to 5.0 min each on 32 vCPUs (AMD EPYC), summing to 25 min.", "r²SCAN+SOC single point with band energies, 16 runs (17 atoms, 100 k-points): from 65 s to 5.0 min (both of those: bands at 54 k-points) on 16 vCPUs (Intel Xeon), summing to 44 min.", "BoltzTraP2, band interpolation and Boltzmann transport, 4 runs (17 atoms, 18 bands): from 28 s (571 irreducible k-points) to 3.2 min (1,131 irreducible k-points) on 4 vCPUs (Intel Xeon), summing to 8.3 min.", "Together these used 29 vCPU-hours."]}}